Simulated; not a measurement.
{"formula": "FrTlBr2", "space_group": "R-3m", "property": "spin–orbit splittings at the band edges", "method": {"name": "r²SCAN with spin–orbit coupling", "program": "our DFT code", "known_error": "In our tests on 11 semiconductors with no atom heavier than tellurium, r²SCAN's split-off energies were typically 5% under the measured ones (in Carrier and Wei, arXiv:cond-mat/0403409), while its gaps are usually too narrow, and its spin splittings have had only one test against measurement (Sakano et al., arXiv:1205.3005)."}, "notes": ["The bands, and so the gap, were made self-consistent with spin–orbit coupling, with no atom moved.", "The crystal has an inversion, which with time reversal keeps every level twofold, so no band's spins are split.", "Coordinates of k are in the reciprocal axes of the conventional cell.", "The remaining notes are on the crystal's structure and ground state.", "Nearly all the compounds of Fr from which the hull is built are copies of like elements' compounds, so a missing competing phase is likelier than usual.", "Without spin–orbit coupling, the gap in r²SCAN+rVV10 of a halide of Tl or Pb is typically about 10% too narrow.", "With spin–orbit coupling a gap in r²SCAN+rVV10 is usually too narrow, so it needn't be nearer the real one than the gap without."], "values": {"r²SCAN_gap_without_the_coupling_eV": 3.4, "r²SCAN_gap_with_the_coupling_eV": 3.19, "valence_top_at": "near k = (0.27, 0.27, 1.5)", "conduction_bottom_at": "zone-boundary point k = (0, 0, 1.5)", "valence_spin_splitting_meV": 0, "valence_spin_splitting_coefficient_α_eV_Å": 0, "conduction_spin_splitting_meV": 0, "conduction_spin_splitting_coefficient_α_eV_Å": 0}, "structure": {"cell": {"a": 4.919, "c": 24.242}, "sites": [["Fr", "3a", 0, 0, 0], ["Tl", "3b", 0, 0, 0.5], ["Br", "6c", 0, 0, 0.2398]], "relaxed_in": "r²SCAN+rVV10", "starting_structure": "a guess, made by putting other elements into another crystal's structure, with its cell estimated from like compounds, by learned potentials and a fit to DFT's volumes"}, "ground_state": {"method": "r²SCAN+rVV10", "program": "our DFT code", "energy_above_hull_meV_per_atom": 56, "magnetic_order": "none"}, "repeats": [{"of": "a study of the band edges with spin–orbit coupling", "report": ["VASP calculated the crystal again in r²SCAN with spin–orbit coupling, self-consistently and with no atom moved. VASP's levels were taken at the k-points of our DFT code's edges. The bands without the coupling are our DFT code's.", "Band gap with the coupling: 3.22 eV, indirect, from a point near k = (0.27, 0.27, 1.5) to the zone-boundary point k = (0, 0, 1.5). Here k is in the reciprocal axes of the conventional cell.", "Without the coupling, neither edge is a threefold level that lies clear of the other bands, so no split-off energy is given.", "The crystal has an inversion, which with time reversal keeps every level twofold, so no band's spins are split."]}], "notes_on_the_results": {"notes": ["Without the coupling, neither edge is a threefold level that lies clear of the other bands, so no split-off energy is given."]}, "run_times": {"this_property": ["Our DFT code, r²SCAN single point, 2 runs (4 atoms): 7 s (64 k-points) and 10 s (256 k-points) on 4 vCPUs (Intel Xeon).", "Our DFT code, r²SCAN single point with band energies, 3 runs (4 atoms, 64 k-points): from 7 s (bands at 11 k-points) to 12 s (bands at 57 k-points) on 4 vCPUs (Intel Xeon), summing to 28 s.", "Our DFT code, r²SCAN+SOC single point with band energies (4 atoms, 64 k-points, with a search for the band edges over many further k-points): 34 s on 16 vCPUs (Intel Xeon).", "Together these used 12 vCPU-minutes."]}}